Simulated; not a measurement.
{"formula": "TiW(PO4)3", "space_group": "R3c", "property": "electric field gradients and quadrupole couplings", "method": {"name": "r²SCAN+U (U = 1.4 eV on Ti and 3 eV on W)", "program": "dft", "known_error": "In our tests on 74 crystals, none a known magnet or with a U, 83 quadrupole couplings lay typically 10% from the measured ones, but small ones can be far off, and in four salts with nearly degenerate d orbitals Fe's Mössbauer splittings were mostly 1.6 to 3 times too large."}, "notes": ["The gradients are for atoms at rest. Vzz is the tensor's principal value of largest size. A coupling is the size of eQVzz/h, for the isotope's tabulated quadrupole moment Q (Stone, IAEA, INDC(NDS)-0833, 2021). A site's number counts its element's sites in the structure's order.", "Spin–orbit coupling is left out, which can move the gradients at and beside W. In our tests it moved some heavy elements' by next to nothing, and Bi's in Bi₂Se₃ by over half.", "We haven't compared a gradient at W with measurement, so the known error doesn't cover it.", "The gradients are those of the magnetic state, whose order, uneven filling of the orbitals or slight distortion can give a site a gradient or an asymmetry that the structure's symmetry forbids. Where it makes a site's atoms differ, the largest is given. An NQR line leaves out the hyperfine field of that order, which would split it.", "The remaining notes are on the crystal's structure and ground state.", "The gap in r²SCAN+U may be too narrow, but a U on Mo or W can also open a gap in a crystal that is really a metal.", "The magnetic orders were compared without spin–orbit coupling, which is strong on W, and can change which is lowest.", "r²SCAN+U can choose the wrong magnetic order, or give one to a crystal that really has none.", "A U can give moments to a compound with one d electron that really has none, as it does the metal SrVO₃, and VO₂, whose ions really pair."], "caution": "The crystal's structure or ground state is in some doubt; see the notes after the results.", "values": {"sites": {"Ti": {"Vzz_1e21_V_per_m2": 0.71, "asymmetry": 0.0, "Vzz_axis": "along c", "isotope": "49Ti", "quadrupole_coupling_size_MHz": 4.26, "highest_NQR_line_MHz": 0.914}, "W": {"Vzz_1e21_V_per_m2": -31.5, "asymmetry": 0.0}, "P": {"Vzz_1e21_V_per_m2": -2.19, "asymmetry": 0.3}, "O1": {"Vzz_1e21_V_per_m2": 9.85, "asymmetry": 0.05, "isotope": "17O", "quadrupole_coupling_size_MHz": 6.1, "highest_NQR_line_MHz": 1.83}, "O2": {"Vzz_1e21_V_per_m2": 10.5, "asymmetry": 0.1, "isotope": "17O", "quadrupole_coupling_size_MHz": 6.49, "highest_NQR_line_MHz": 1.94}, "O3": {"Vzz_1e21_V_per_m2": 10.7, "asymmetry": 0.19, "isotope": "17O", "quadrupole_coupling_size_MHz": 6.64, "highest_NQR_line_MHz": 1.98}, "O4": {"Vzz_1e21_V_per_m2": 9.63, "asymmetry": 0.07, "isotope": "17O", "quadrupole_coupling_size_MHz": 5.96, "highest_NQR_line_MHz": 1.79}}}, "structure": {"cell": {"a": 8.646, "c": 21.452}, "sites": [["Ti", "6a", 0, 0, 0.0001], ["W", "6a", 0, 0, 0.2197], ["P", "18b", 0.0035, 0.2866, 0.1098], ["O", "18b", 0.0223, 0.1931, 0.0533], ["O", "18b", 0.0278, 0.1967, 0.7716], ["O", "18b", 0.1568, 0.4665, 0.8363], ["O", "18b", 0.1662, 0.4708, 0.1163]], "relaxed_in": "r²SCAN+U (U = 1.4 eV on Ti and 3 eV on W)", "starting_structure": "a calculated one from the Materials Project"}, "ground_state": {"method": "r²SCAN+U", "program": "dft", "energy_above_hull_meV_per_atom": 7, "magnetic_order": "antiferromagnetic"}, "notes_on_the_results": {"notes": ["The remaining notes are on the crystal's structure and ground state.", "The electrons with a U may settle in several states, and this is the lowest that a search found in this cell."]}, "run_times": {"this_property": ["r²SCAN+U single point with electric field gradients (34 atoms, 108 k-points, spin-polarised): 69 s on 16 vCPUs (AMD EPYC)."]}}